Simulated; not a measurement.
{"formula": "NaBiCoF6", "space_group": "P-31c", "property": "magnetic ground state among collinear orders", "method": {"name": "r²SCAN+U (U = 2.3 eV on Co)", "program": "dft", "known_error": "On oxides and halides with a U in our tests, it told rightly whether a magnet has a net moment or is an antiferromagnet in 158 of 184, missed measured ordered moments by 0.3 μB on average, and gave an order to 10 of 11 that really have none. Its competing phases and elements may have used any of our builds. Put on one zero, their energies agreed within 0.13 meV per atom in nine of ten, but about one magnetic run in fifty ended in another state."}, "notes": ["The moments are spins alone, and a site's is that within a sphere whose radius is about 0.4 of its atom's shortest bond.", "The values with spin–orbit coupling rest on a further run, with no atom moved and the spins started along c. All the others leave it out.", "In our tests on five chlorides and bromides, the gap in r²SCAN with a U was up to 1.5 eV too narrow. We have tested no fluoride, whose gap may be several eV too narrow.", "With spin–orbit coupling a gap in r²SCAN+U is usually too narrow, so it needn't be nearer the real one than the gap without."], "caution": "Some of these results are doubtful; see the notes after them.", "values": {"magnetic_order": "antiferromagnetic", "kind_of_order_is_decided_in_this_method": true, "net_moment_μB_per_formula_unit": 0.0, "site_moments_μB": {"Co": [2.65, -2.65]}, "with_spin_orbit": {"sizes_of_spin_moments_μB": {"Co": 2.65}}, "without_it_on_the_same_k_points": {"sizes_of_spin_moments_μB": {"Co": 2.65}}, "list_of_orders": [{"order": "the ground state's order (spins opposed in 2/3 of the Co–Co pairs at 5.50 Å and 1/3 at 5.83 Å)", "energy_meV_per_magnetic_atom": -1.1}, {"order": "spins opposed in none of the Co–Co pairs at 5.50 Å and all at 5.83 Å", "energy_meV_per_magnetic_atom": -0.8}, {"order": "spins opposed in 2/3 of the Co–Co pairs at 5.50 Å and half at 5.83 Å", "energy_meV_per_magnetic_atom": -0.7}, {"order": "spins opposed in none of the Co–Co pairs at 5.50 Å and half at 5.83 Å", "energy_meV_per_magnetic_atom": -0.4}, {"order": "parallel spins", "energy_meV_per_magnetic_atom": 0}]}, "structure": {"cell": {"a": 5.501, "c": 9.769}, "sites": [["Na", "2c", "1/3", "2/3", 0.25], ["Bi", "2b", 0, 0, 0], ["Co", "2d", "2/3", "1/3", 0.25], ["F", "12i", 0.0282, 0.354, 0.6335]], "relaxed_in": "r²SCAN+U (U = 2.3 eV on Co)", "starting_structure": "a calculated one from the Alexandria database"}, "ground_state": {"method": "r²SCAN+U", "program": "dft", "energy_above_hull_meV_per_atom": 43}, "notes_on_the_results": {"notes": ["By their coarse meshes of k-points, the list's energies can be several meV off.", "Spins are opposed in 2/3 of the Co–Co pairs at 5.50 Å and in 1/3 at 5.83 Å. The spins form (100) layers 1.6 to 3.2 Å apart, two up and two down.", "This is the lowest state found from seven collinear starts. The list's distances and energies, per Co, are from rougher runs with fewer k-points, on the structure relaxed from parallel spins. With the full k-points, and relaxed only where that promised a gain, this state lies 1.1 meV per Co below parallel spins. Relaxing this order promised next to no gain, so its structure is the one to which the parallel start relaxed. The list leaves out further states, from −0.2 up.", "The electrons with a U may settle in several states, and this is the lowest that a search found in this cell.", "The ground state's band edges weren't searched for again with spin–orbit coupling, so its gap with that may be too wide."]}}